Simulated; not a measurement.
{"formula": "TlGeSbO6", "space_group": "P-31c", "property": "spin–orbit splittings at the band edges", "method": {"name": "r²SCAN with spin–orbit coupling", "program": "dft", "known_error": "In our tests on 11 semiconductors with no atom heavier than tellurium, r²SCAN's split-off energies were typically 5% under the measured ones (in Carrier and Wei, arXiv:cond-mat/0403409), while its gaps are usually too narrow, and its spin splittings have had only one test against measurement (Sakano et al., arXiv:1205.3005)."}, "notes": ["The bands, and so the gap, were made self-consistent with spin–orbit coupling, with no atom moved.", "The crystal has an inversion, which with time reversal keeps every level twofold, so no band's spins are split.", "Coordinates of k are in the reciprocal axes of the conventional cell.", "The remaining notes are on the crystal's structure and ground state.", "The gap in r²SCAN is typically 20 to 30% too narrow, by our tests."], "values": {"r²SCAN_gap_without_the_coupling_eV": 1.15, "r²SCAN_gap_with_the_coupling_eV": 1.16, "valence_top_at": "near k = (0.67, −0.33, 0.33)", "conduction_bottom_at": "Γ", "valence_spin_splitting_meV": 0, "valence_spin_splitting_coefficient_α_eV_Å": 0, "conduction_spin_splitting_meV": 0, "conduction_spin_splitting_coefficient_α_eV_Å": 0}, "structure": {"cell": {"a": 5.116, "c": 9.456}, "sites": [["Tl", "2b", 0, 0, 0], ["Ge", "2c", "1/3", "2/3", 0.25], ["Sb", "2d", "2/3", "1/3", 0.25], ["O", "12i", 0.0125, 0.3725, 0.1385]], "relaxed_in": "r²SCAN", "starting_structure": "a calculated one from the Alexandria database"}, "ground_state": {"method": "r²SCAN", "program": "dft", "energy_above_hull_meV_per_atom": 0, "magnetic_order": "none"}, "notes_on_the_results": {"notes": ["Without the coupling, neither edge is a threefold level that lies clear of the other bands, so no split-off energy is given."]}, "run_times": {"this_property": ["r²SCAN+SOC single point with band energies (18 atoms, 48 k-points, with a search for the band edges over many further k-points): 7 s on 16 vCPUs (AMD EPYC)."]}}